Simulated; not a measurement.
{"fragment": "Si2H6", "formula": "Si2H6", "covered_by": "Si*, 18 in the cell, or 16.1 a nm²", "face": "CoSi₂(111)", "about": "Part of a network of reactions for the thermal atomic layer deposition of CoSi2 on itself. The slab was cut from the crystal at rev-vdW-DF2's lattice (a = 5.349 Å), and is 10.7 Å thick, with its lowest 50% of atoms held and Si outermost. In rev-vdW-DF2 it had the lowest surface energy of 18 endings of 9 low-index faces that aren't polar, each in its smallest cell, at chemical potentials midway between those of the film's equilibria with its two neighbouring solids. In rev-vdW-DF2's tests of this slab with Cl, CO and an adatom, a finer k-mesh than the energies' moved an energy of adsorption by up to 0.02 eV (1.6%), a wider cell (where the site was the same) by 0.01 eV (1.2%), and more held layers by 0.09 eV (7.5%), where the percentages are of those energies' mean size.", "method": "Plane-wave PAW DFT in our DFT code. rev-vdW-DF2 made the structures and vibrations, from starts that learned potentials proposed, and r²SCAN+rVV10, optB88-vdW and RPBE are single points on those structures. optB88-vdW is close kin to rev-vdW-DF2, so their agreement shows little. RPBE has no dispersion, so it binds large fragments too weakly, to the slab and to each other. A star marks what is adsorbed. Energies are electronic, with no zero-point energy unless they say so. PET-MAD ran with D3 dispersion. The slab is Co36Si72, with its lowest 54 atoms held, in a cell of 1.12 nm² by 32.5 Å, with a dipole correction. Its k-mesh is 2×2 shifted for structures and 3×3 shifted for energies, which are extrapolated from a Gaussian smearing of 0.2 eV. Each energy had a search for lower electronic states. rev-vdW-DF2's also tested for a magnet, and the other methods have spin only where it found one. In a bond or a structure the slab's atoms are marked (s) and the layer's (l), and z is from the slab's highest atom under the layer alone. Atoms count as bonded within 1.22 times the sum of their covalent radii plus 0.1 Å, and hollows of different stacking aren't told apart. Wavenumbers are with the slab held still, so by the reduced mass the stretch of a bond to one of its atoms is too low, by up to about half where that atom is much the lighter. The layer is held still too, so the stretch of a heavy atom's bond to one of its light atoms can be several times too low. The layer serves as the surface. Its atoms stay near their places in the lowest arrangement found in which all touch the slab, and none of the slab's moves by over about 1.8 Å. Each energy is taken against that layer alone. Whatever the equation names is added to the whole layer. Whether such a layer would form, or last at a process's temperature, isn't tested here.", "the_layer_alone_in_rev-vdW-DF2": {"copies_by_their_bonds": {"Si to 1 Si": 9, "Si to 1 Co and 3 Si": 9}, "contacts_of_bonding_length_between_copies": {"Si–Si": 27}}, "known_errors": ["Against 9 binding energies of H, O and small molecules on Ru, Rh and Ir, derived from measurements, the mean absolute error was 0.33 eV (29% of the mean size) in rev-vdW-DF2, 0.49 (43%) in r²SCAN+rVV10, 0.33 (29%) in optB88-vdW and 0.29 (25%) in RPBE. In rev-vdW-DF2, all of them were too strong. RPBE's error is mostly that of NH₃ and two alkanes, which it binds too weakly or not at all. In rev-vdW-DF2, 7 differences between them of over 0.2 eV (0.61 on average) were 25% off, and 100% had the right sign. So rev-vdW-DF2 missed our pass mark (0.2 eV and 25%, with differences under 50% off and 85% right in sign). Trends between faces are barely tested. No measured case had a halogen, a precursor or a large ligand, or was on Mo or a compound.", "That check is of clean faces. Among spectators only two values were checked, water's binding among O on Ru and CO's barrier to burning among O on Rh (with 0.44 of a layer, against the measured 0.5), and the mean absolute error was 0.18 eV (20% of the mean size) in rev-vdW-DF2, 0.33 (37%) in r²SCAN+rVV10, 0.18 (21%) in optB88-vdW and 0.27 (30%) in RPBE. These are too few for a pass.", "A lower arrangement may exist. A fragment that is no step's reactant has seldom had such a start.", "Of 161 random states and tops on covered faces, a search twice as long from another seed found one lower by over 0.1 eV for 29 (18%), by 1.12 eV at most, and only a higher one for 25. It found one for 1 of the 2 that had none.", "In 14 random cases with no spin in the narrower cells, VASP's r²SCAN+rVV10 gave the saddles' heights over their two ends within 0.008 eV of this program's on average (1.0% of their mean size), and 0.04 eV at worst."], "search": "The learned potential PET-MAD relaxed 40 starts, and then 16 changes to the lowest. The starts brought the free molecule down onto the layer, so a lower form may lie behind a barrier. Another learned potential relaxed the lowest again, with more starts. DFT relaxed 5 of the proposed structures.", "reaction": "Si2H6(g) → Si2H6*", "its_energy_eV": {"covered": {"rev-vdW-DF2": -0.35, "r²SCAN+rVV10": -0.34, "optB88-vdW": -0.42, "RPBE": 0.24, "range": "0.66 eV, 196% of their mean size (0.08 eV without RPBE)", "signs": "differ, but only by RPBE's"}, "clean": {"rev-vdW-DF2": -0.35, "r²SCAN+rVV10": -0.33, "optB88-vdW": -0.43, "RPBE": 0.19}}, "rise_from_the_clean_face_eV": {"rev-vdW-DF2": 0.0, "r²SCAN+rVV10": -0.01, "optB88-vdW": 0.01, "RPBE": 0.05, "range": "0.06 eV, of values near zero (0.02 eV without RPBE)", "signs": "too near zero to tell"}, "in_rev-vdW-DF2": {"bonded": "no bond to the slab", "bonded_on_the_clean_face": "no bond to the slab", "bonds_to_the_slab_Å": "none, and the nearest contact is 3.27 Å", "own_bonds_Å": {"Si1–H2": 1.5, "Si1–H3": 1.5, "Si1–H4": 1.5, "Si1–Si5": 2.36, "Si5–H6": 1.5, "Si5–H7": 1.5, "Si5–H8": 1.5}, "bader_charge_e": -0.05, "bader_charges_e": {"Si1": 1.92, "H2": -0.64, "H3": -0.65, "H4": -0.65, "Si5": 1.92, "H6": -0.65, "H7": -0.65, "H8": -0.64}, "work_function_eV": {"the_layer_alone": 5.13, "with_it": 5.08}, "wavenumbers_cm-1": "31 36 45 58 75 132 168 392 410 427 564 593 795 879 896 898 910 919 2116 2123 2126 2130 2133 2140", "structure_Å": "Si1 0.00 0.00 5.89; H2 -0.30 0.42 7.30; H3 -1.30 -0.13 5.16; H4 0.81 1.08 5.24; Si5 1.18 -2.04 5.89; H6 2.52 -1.88 5.25; H7 0.43 -3.11 5.17; H8 1.40 -2.51 7.30"}, "run_times": ["a search for a fragment's layers with the learned potential PET-MAD (134 atoms): 4,875 s on 16 vCPUs (AMD EPYC).", "anneals by molecular dynamics, and relaxations with a learned potential, and not DFT (126 atoms): 145 s on one shared H100.", "relaxations with a learned potential, and not DFT, 2 runs (126 to 134 atoms): 2 to 12 s each on one shared H100.", "rev-vdW-DF2 relaxation of a slab in our DFT code, 7 runs (126 to 134 atoms): 55 to 318 s each on 16 vCPUs (AMD EPYC, Intel Xeon).", "rev-vdW-DF2 single point on a slab in our DFT code, with a search for lower electronic states, 4 runs (126 to 134 atoms): 41 to 663 s each on 16 vCPUs (AMD EPYC, Intel Xeon).", "a search for a fragment's poses with the learned potential PET-MAD (134 atoms): 484 s on 16 vCPUs (Intel Xeon).", "r²SCAN+rVV10 single point on a slab in our DFT code, with a search for lower electronic states, 2 runs (126 to 134 atoms): 258 to 293 s each on 16 vCPUs (AMD EPYC, Intel Xeon).", "optB88-vdW single point on a slab in our DFT code, with a search for lower electronic states, 2 runs (126 to 134 atoms): 60 to 83 s each on 16 vCPUs (AMD EPYC).", "RPBE single point on a slab in our DFT code, with a search for lower electronic states, 2 runs (126 to 134 atoms): 41 to 68 s each on 16 vCPUs (AMD EPYC).", "rev-vdW-DF2 force constants of an adsorbate by finite differences in our DFT code, 2 runs (134 atoms): 637 to 662 s each on 16 vCPUs (AMD EPYC, Intel Xeon)."]}